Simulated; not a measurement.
{"material": "amorphous SiO₂/largely crystalline HfO₂ with an oxide layer of 50% Ge and 50% In", "family": "dipole layers between amorphous silica and largely crystalline hafnia", "design": {"dopant": "In", "codopant": "Ge", "share": 50}, "added_cations_1e14_per_cm2": {"Ge": 3.63, "In": 3.63}, "method": "Learned potentials made this structure. NEP89 quenched the two films, and PET-MAD relaxed them, and then, with every mass set to 25 u, melted the middle of the stack at 5000 K, held it at 3200 K for 4.5 ps, cooled it to 1400 K in 9 ps and then to 100 K, and relaxed it. r²SCAN at 500 eV (PAW, Γ point, dipole correction) then relaxed it for up to 12 steps, towards 0.12 eV/Å. Atoms tagged 0 stayed where the potentials put them, and those tagged 2 moved as one body. The undoped stacks' and crystalline oxides' values were calculated beforehand in the DFT code, with the same PAW files. A threshold shift is the vacuum step of a blank, which is the same stack with a layer of HfO₂, less this stack's.", "check_against_measurements": "This method missed its check: for six elements, differences between mean shifts were 0.32 V off, where 0.25 was allowed and predicting no change gives 0.44. That supports a large change's direction, and not its size. The other quantities are unchecked. No measured shift was compared for Ge. No measured shift was compared for In.", "limits": "There is no silicon channel, gate metal or fixed charge, and the layer was put at the interface by hand. The potentials have no explicit long-range electrostatics. PET-MAD's energies favour large dipoles more than r²SCAN's do, so it probably exaggerates differences between layers. The slab's free faces can set its gap. The melt's height is fixed by an assumed volume for each oxide, which the added thickness mostly repeats.", "note": "This is one small glass. Its step scatters from glass to glass by 0.6 to 1.2 V, depending on the layer, so only the mean of many is a prediction. A state's shares are as the DFT code divides it among the atoms, and another division would give other shares.", "zero_of_the_shifts": "The blank only adds HfO₂ to HfO₂, which should shift nothing, yet its vacuum step lies 0.26 ± 0.05 V from that of the stack with no layer, for an unknown cause. So the zero of these shifts is unsure by about that much, and those from the blank were mostly more negative than the measured ones. This layer's mean shift is negative from the blank and positive from the stack with no layer, so the calculation doesn't show which way it moves a threshold.", "threshold_shift_of_all_cells_V": {"mean": -0.031, "standard_error": 0.067, "cells": 126, "mean_from_the_stack_with_no_layer": 0.234}, "r2SCAN": {"vacuum_step_hafnia_less_silica_eV": -1.885, "slab_gap_eV": 3.584, "highest_filled_state_shares": {"Si": 0.02, "O": 0.95, "Hf": 0.03, "In": 0.0, "Ge": 0.0}, "lowest_empty_state_shares": {"Si": 0.02, "O": 0.55, "Hf": 0.12, "In": 0.28, "Ge": 0.04}, "threshold_shift_V": 0.359, "largest_force_left_eV_per_angstrom": 0.107, "dopants": {"Ge": {"effective_coordination_number": 4.21, "oxygen_bond_angstrom": 1.774, "share_of_its_oxygens_on_Si": 0.2, "share_of_its_oxygens_on_Hf": 0.6}, "In": {"effective_coordination_number": 4.25, "oxygen_bond_angstrom": 2.112, "share_of_its_oxygens_on_Si": 0.24, "share_of_its_oxygens_on_Hf": 0.76}}, "Si_O_Si_bridges": 41, "oxygens_on_one_Si": 14, "O_O_bonds": 0}, "structure_from_the_learned_potentials": {"cell_angstrom": [10.5, 10.5, 29.0], "elements": "Si Si O O Si O Si O Si Si O O O O O O Si O O Si O O Si O O O O O Si O O O O Si O O Si Si O O Si O Si Si O O Si Si O O O O O O Si O O O O O O O Si O O Si O Si Si O O Si O O O Hf Hf O Hf Hf O Hf Hf O O O O O O Hf O O O O O O O O O Hf Hf O O O Hf Hf O O O Hf O O O O Hf O Hf O O Hf Hf O Hf Hf Hf Hf O O O O O Hf O Hf O O O O O Hf O O O Hf O O In O O In Ge In O O O O O O Ge O O O In Ge O Ge", "tags": "1010111100011110001000011011000000011001111000111010100111000110000100011122122211121221221112212221211211121222212111221211212111222211212111221111111111111111111111", "positions_angstrom": [[6.646, 6.236, 14.841], [3.743, 7.962, 6.087], [0.435, 6.435, 12.854], [6.683, 7.696, 7.982], [8.54, 8.034, 15.916], [1.362, 7.983, 9.342], [6.381, 8.395, 11.114], [2.686, 5.617, 9.128], [7.82, 4.75, 7.14], [2.595, 2.684, 7.416], [5.491, 1.182, 6.253], [3.208, 0.208, 12.788], [5.214, 6.969, 14.653], [3.965, 5.327, 12.908], [6.126, 9.621, 10.081], [7.615, 5.301, 8.658], [2.109, 6.927, 8.396], [10.08, 1.79, 8.252], [6.258, 6.935, 10.369], [6.416, 6.373, 8.866], [4.412, 10.348, 8.215], [3.906, 3.559, 7.735], [4.159, 0.345, 6.679], [8.972, 0.478, 12.261], [5.304, 8.343, 12.316], [9.396, 4.462, 6.976], [2.011, 4.507, 11.719], [4.346, 1.002, 10.52], [6.806, 7.455, 6.37], [1.114, 6.364, 7.264], [6.284, 1.548, 8.749], [2.072, 2.208, 8.852], [2.573, 7.153, 5.234], [4.028, 4.717, 8.856], [5.128, 5.672, 8.203], [0.085, 3.727, 9.75], [10.237, 8.112, 9.465], [6.64, 1.864, 7.184], [7.368, 5.939, 6.114], [9.645, 9.212, 15.709], [2.155, 9.587, 13.297], [7.885, 7.367, 14.512], [10.262, 0.002, 11.424], [9.496, 8.738, 6.442], [3.752, 9.564, 5.787], [1.523, 3.654, 6.743], [4.37, 1.15, 12.131], [0.562, 2.229, 9.435], [4.364, 4.208, 10.363], [0.493, 5.216, 5.047], [7.797, 8.597, 11.821], [6.892, 3.44, 6.907], [9.514, 6.816, 16.461], [9.544, 8.254, 8.003], [1.056, 6.641, 5.672], [9.87, 6.796, 10.354], [9.857, 9.469, 10.243], [0.503, 1.261, 10.728], [3.296, 7.754, 7.651], [2.926, 1.389, 6.525], [8.011, 1.134, 6.787], [0.836, 9.64, 12.324], [3.636, 4.162, 11.836], [10.473, 7.84, 5.489], [5.292, 7.533, 5.754], [9.605, 1.288, 6.758], [10.063, 10.273, 6.377], [5.339, 0.376, 9.422], [0.107, 3.94, 6.039], [7.954, 8.522, 5.9], [10.096, 2.412, 5.65], [4.613, 8.223, 13.742], [3.443, 2.265, 19.558], [0.672, 9.345, 20.354], [1.968, 4.082, 22.136], [8.688, 0.581, 23.518], [7.242, 2.656, 18.526], [4.686, 7.587, 21.943], [3.441, 0.583, 23.528], [6.102, 2.333, 22.418], [8.017, 7.323, 19.009], [1.036, 8.301, 16.143], [9.084, 4.739, 16.736], [9.939, 4.085, 21.932], [0.642, 0.36, 18.29], [9.938, 0.584, 21.936], [4.737, 2.337, 23.894], [8.718, 2.468, 19.84], [4.687, 0.587, 21.94], [0.855, 5.833, 22.418], [0.09, 4.167, 17.785], [5.829, 5.794, 20.298], [7.416, 2.7, 12.766], [9.936, 7.584, 21.933], [1.967, 7.585, 22.138], [1.641, 9.631, 14.798], [9.985, 2.336, 23.892], [7.545, 9.334, 23.942], [7.545, 5.829, 23.947], [2.176, 5.867, 13.696], [6.102, 9.333, 22.42], [5.657, 4.054, 18.301], [5.973, 2.175, 20.204], [2.294, 2.334, 23.953], [9.854, 7.688, 19.824], [9.825, 0.708, 19.777], [3.234, 5.624, 19.626], [2.296, 9.334, 23.952], [3.218, 9.47, 19.72], [3.44, 7.584, 23.53], [7.217, 0.583, 22.126], [4.687, 4.091, 21.942], [1.967, 0.584, 22.14], [5.891, 9.431, 20.321], [0.854, 2.333, 22.421], [0.653, 2.345, 20.315], [6.57, 5.986, 18.457], [8.21, 0.623, 18.143], [9.986, 9.33, 23.892], [8.691, 7.58, 23.519], [10.15, 3.978, 19.723], [7.544, 2.331, 23.941], [4.543, 0.648, 19.831], [7.149, 9.329, 18.733], [0.853, 9.333, 22.421], [0.091, 4.937, 11.237], [7.217, 4.083, 22.128], [0.619, 8.084, 18.249], [8.14, 2.87, 16.74], [5.485, 0.147, 18.06], [7.214, 7.581, 22.134], [3.44, 4.083, 23.529], [9.986, 5.831, 23.889], [8.69, 4.081, 23.517], [0.204, 5.876, 20.249], [4.709, 9.44, 14.784], [4.737, 5.834, 23.904], [7.324, 8.66, 16.768], [2.294, 5.834, 23.949], [4.328, 4.029, 19.855], [5.334, 7.692, 18.195], [8.185, 4.641, 18.677], [4.739, 9.336, 23.898], [6.1, 5.831, 22.425], [8.716, 9.481, 19.998], [5.849, 0.63, 12.568], [8.99, 0.892, 16.087], [0.073, 1.7, 15.046], [2.997, 8.087, 13.258], [4.684, 9.185, 16.754], [1.681, 9.511, 18.772], [4.089, 7.47, 19.93], [6.983, 5.781, 16.384], [9.297, 4.275, 14.735], [3.977, 2.692, 12.454], [1.659, 4.126, 14.521], [1.934, 6.774, 15.437], [6.82, 5.003, 13.867], [0.259, 3.186, 14.246], [7.535, 0.491, 14.738], [8.613, 5.274, 11.955], [2.623, 9.129, 17.232], [9.086, 7.272, 12.443], [7.489, 0.987, 13.104], [10.118, 3.392, 12.604], [8.237, 4.126, 13.221]]}, "structure_after_r2SCAN": {"cell_angstrom": [10.5, 10.5, 29.0], "elements": "Si Si O O Si O Si O Si Si O O O O O O Si O O Si O O Si O O O O O Si O O O O Si O O Si Si O O Si O Si Si O O Si Si O O O O O O Si O O O O O O O Si O O Si O Si Si O O Si O O O Hf Hf O Hf Hf O Hf Hf O O O O O O Hf O O O O O O O O O Hf Hf O O O Hf Hf O O O Hf O O O O Hf O Hf O O Hf Hf O Hf Hf Hf Hf O O O O O Hf O Hf O O O O O Hf O O O Hf O O In O O In Ge In O O O O O O Ge O O O In Ge O Ge", "tags": "1010111100011110001000011011000000011001111000111010100111000110000100011122122211121221221112212221211211121222212111221211212111222211212111221111111111111111111111", "positions_angstrom": [[6.676, 6.477, 14.877], [3.743, 7.962, 6.087], [0.49, 6.54, 12.84], [6.683, 7.696, 7.982], [8.538, 8.328, 15.942], [1.377, 8.007, 9.329], [6.371, 8.419, 11.106], [2.679, 5.612, 9.12], [7.82, 4.75, 7.14], [2.595, 2.684, 7.416], [5.491, 1.182, 6.253], [3.194, 0.308, 12.757], [5.207, 7.132, 14.676], [3.978, 5.432, 12.9], [6.112, 9.646, 10.082], [7.615, 5.301, 8.658], [2.109, 6.927, 8.396], [10.08, 1.79, 8.252], [6.236, 6.958, 10.366], [6.416, 6.373, 8.866], [4.412, 10.348, 8.215], [3.906, 3.559, 7.735], [4.159, 0.345, 6.679], [8.915, 0.567, 12.218], [5.301, 8.436, 12.318], [9.396, 4.462, 6.976], [2.023, 4.594, 11.719], [4.358, 1.063, 10.517], [6.806, 7.455, 6.37], [1.114, 6.364, 7.264], [6.284, 1.548, 8.749], [2.072, 2.208, 8.852], [2.573, 7.153, 5.234], [4.028, 4.717, 8.856], [5.128, 5.672, 8.203], [0.084, 3.742, 9.778], [10.254, 8.146, 9.456], [6.64, 1.864, 7.184], [7.368, 5.939, 6.114], [9.66, 9.493, 15.778], [2.144, 9.707, 13.295], [7.871, 7.643, 14.556], [10.227, 0.062, 11.423], [9.496, 8.738, 6.442], [3.752, 9.564, 5.787], [1.523, 3.654, 6.743], [4.372, 1.25, 12.122], [0.56, 2.251, 9.431], [4.372, 4.25, 10.373], [0.493, 5.216, 5.047], [7.792, 8.627, 11.796], [6.892, 3.44, 6.907], [9.523, 7.101, 16.471], [9.544, 8.254, 8.003], [1.056, 6.641, 5.672], [9.89, 6.835, 10.345], [9.873, 9.497, 10.252], [0.494, 1.301, 10.734], [3.296, 7.754, 7.651], [2.926, 1.389, 6.525], [8.011, 1.134, 6.787], [0.79, 9.723, 12.368], [3.639, 4.253, 11.845], [10.473, 7.84, 5.489], [5.292, 7.533, 5.754], [9.605, 1.288, 6.758], [10.063, 10.273, 6.377], [5.329, 0.395, 9.422], [0.107, 3.94, 6.039], [7.954, 8.522, 5.9], [10.096, 2.412, 5.65], [4.625, 8.382, 13.756], [3.434, 2.626, 19.599], [0.647, 9.699, 20.386], [1.935, 4.439, 22.175], [8.655, 0.938, 23.557], [7.225, 2.997, 18.564], [4.653, 7.943, 21.981], [3.408, 0.94, 23.566], [6.069, 2.689, 22.456], [8.006, 7.649, 19.068], [1.033, 8.504, 16.181], [9.089, 5.02, 16.757], [9.906, 4.442, 21.971], [0.614, 0.683, 18.312], [9.904, 0.941, 21.974], [4.704, 2.693, 23.933], [8.696, 2.802, 19.874], [4.654, 0.944, 21.979], [0.822, 6.19, 22.456], [0.092, 4.489, 17.826], [5.821, 6.143, 20.336], [7.42, 2.866, 12.846], [9.903, 7.941, 21.972], [1.934, 7.942, 22.176], [1.658, 9.781, 14.804], [9.952, 2.692, 23.931], [7.512, 9.691, 23.98], [7.512, 6.186, 23.986], [2.212, 6.038, 13.72], [6.069, 9.69, 22.458], [5.657, 4.408, 18.348], [5.956, 2.514, 20.24], [2.261, 2.69, 23.992], [9.831, 8.032, 19.875], [9.806, 1.047, 19.811], [3.229, 5.989, 19.668], [2.262, 9.69, 23.991], [3.182, 9.832, 19.743], [3.406, 7.94, 23.568], [7.184, 0.94, 22.165], [4.654, 4.447, 21.981], [1.934, 0.94, 22.178], [5.856, 9.77, 20.357], [0.821, 2.69, 22.46], [0.618, 2.692, 20.35], [6.568, 6.324, 18.487], [8.174, 0.944, 18.196], [9.953, 9.686, 23.931], [8.658, 7.936, 23.558], [10.12, 4.328, 19.753], [7.511, 2.687, 23.98], [4.515, 1.004, 19.861], [7.131, 9.654, 18.774], [0.82, 9.689, 22.46], [0.115, 4.988, 11.236], [7.184, 4.44, 22.166], [0.6, 8.387, 18.301], [8.132, 3.164, 16.781], [5.445, 0.468, 18.087], [7.181, 7.938, 22.173], [3.406, 4.44, 23.567], [9.953, 6.187, 23.928], [8.657, 4.437, 23.556], [0.176, 6.221, 20.298], [4.718, 9.617, 14.776], [4.704, 6.191, 23.943], [7.338, 8.95, 16.823], [2.261, 6.19, 23.987], [4.315, 4.391, 19.885], [5.327, 8.027, 18.222], [8.188, 4.973, 18.709], [4.706, 9.692, 23.937], [6.067, 6.188, 22.464], [8.69, 9.817, 20.042], [5.855, 0.77, 12.587], [8.975, 1.151, 16.148], [0.092, 1.926, 15.157], [3.005, 8.221, 13.276], [4.654, 9.512, 16.766], [1.647, 9.827, 18.782], [4.092, 7.843, 19.954], [7.007, 6.057, 16.431], [9.353, 4.499, 14.775], [3.96, 2.78, 12.464], [1.712, 4.297, 14.548], [1.899, 6.967, 15.452], [6.894, 5.225, 13.937], [0.296, 3.378, 14.306], [7.575, 0.673, 14.757], [8.645, 5.388, 11.982], [2.602, 9.394, 17.259], [9.156, 7.385, 12.415], [7.49, 1.141, 13.116], [10.136, 3.506, 12.669], [8.263, 4.289, 13.279]]}, "run_times": ["melt and quench of 2 cells with the learned potential PET-MAD, 64 runs (166 atoms): 2,093 to 8,731 s each on 4 vCPUs (AMD EPYC, Intel Xeon).", "r²SCAN relaxation, 128 runs (166 atoms): 123 to 1,197 s each on 16 vCPUs (AMD EPYC, Intel Xeon).", "HSE06 single point, 4 runs (166 atoms): 577 to 977 s each on 16 vCPUs (AMD EPYC, Intel Xeon)."]}